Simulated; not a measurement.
{"formula": "YPd4Al", "space_group": "Cmmm", "property": "relaxed structure and formation energy", "method": {"name": "r²SCAN", "program": "dft", "known_error": "On alloys and other crystals with few anions or none in our tests, it missed measured formation enthalpies by 0.05 eV per atom and volumes by 1.5% on average. Its competing phases and elements may have used any of our builds. Put on one zero, their energies agreed within 0.13 meV per atom in nine of ten, but about one magnetic run in fifty ended in another state."}, "notes": ["A learned potential took the relaxation's first steps, and DFT finished it. No distortion of lower symmetry was looked for, except any that an order of spins or orbitals brings, so the crystal may be unstable against one.", "The hull is built from a list of measured and predicted phases of these elements, in the same method. Most of those were relaxed by a learned potential and then loosely by DFT, which in a few left the potential's cell as it was.", "In our tests the cohesive energies of 22 transition metals missed by 0.4 eV per atom on average, and a compound carries its elements' errors in proportion.", "The states at the Fermi level are averaged over about 0.1 eV.", "A label such as Pd1 counts that element's sites, in the structure's order.", "The formation energy is relative to hcp Y (ferromagnetic in r²SCAN, unlike the real metal; the moments lower that metal by about 40 meV per Y atom), fcc Pd (ferromagnetic in r²SCAN, unlike the real metal; the moments lower that metal by about 10 meV per Pd atom) and fcc Al.", "Our list of phases has no other structure of this formula, so none was compared."], "structure": {"cell": {"a": 5.486, "b": 8.575, "c": 4.426}, "sites": [["Y", "2a", 0, 0, 0], ["Pd", "4f", 0.25, 0.25, 0.5], ["Pd", "4i", 0, 0.3397, 0], ["Al", "2c", 0.5, 0, 0.5]], "relaxed_in": "r²SCAN", "before_relaxation": {"source": "a guess, made by putting other elements into a known structure and scaling its cell", "space_group": "Cmmm", "cell": {"a": 5.437, "b": 8.917, "c": 4.249}, "sites": [["Y", "2a", 0, 0, 0], ["Pd", "4f", 0.25, 0.25, 0.5], ["Pd", "4i", 0, 0.3306, 0], ["Al", "2c", 0.5, 0, 0.5]]}}, "values": {"formation_energy_eV_per_atom": -0.853, "energy_above_hull_meV_per_atom": 86, "cohesive_energy_eV_per_atom": 4.87, "band_gap_eV": 0.0, "states_at_fermi_level_per_eV_per_atom": 0.31, "unenhanced_sommerfeld_coefficient_mJ_per_K2_per_mol_of_atoms": 0.74, "density_g_per_cm3": 8.64, "volume_Å3_per_atom": 17.35, "magnetic_order": "none", "dimensions_of_bonding": 3, "is_polar": false, "nearest_neighbours_Å": {"Pd–Al": 2.54, "Y–Pd": 2.91}, "neighbours": {"Y": "14 Pd (2 at 2.91, 4 at 3.07 and 8 at 3.37 Å) and 4 Al at 3.52 Å", "Pd1": "2 Al at 2.54 Å, 6 Pd (4 at 2.71 and 2 at 2.74 Å) and 4 Y at 3.37 Å [distorted icosahedron]", "Pd2": "2 Al at 2.61 Å, 7 Pd (4 at 2.71, 1 at 2.75 and 2 at 3.14 Å) and 3 Y (1 at 2.91 and 2 at 3.07 Å)", "Al": "8 Pd (4 at 2.54 and 4 at 2.61 Å) and 4 Y at 3.52 Å [distorted icosahedron]"}, "lowest_mixture_of_other_formulas": [{"formula": "YPd5Al2", "space_group": "I4/mmm", "share_of_atoms": 0.571, "formation_energy_eV_per_atom": -0.957, "structure_is_from": "the Materials Project"}, {"formula": "Y8Pd24Al", "space_group": "Pm-3m", "share_of_atoms": 0.393, "formation_energy_eV_per_atom": -0.922, "structure_is_by_analogy": true}, {"formula": "Pd2Al", "space_group": "Pnma", "share_of_atoms": 0.036, "formation_energy_eV_per_atom": -0.828, "structure_is_from": "the Materials Project"}], "energy_above_that_mixture_meV_per_atom": 86}, "notes_on_the_results": {"notes": ["No lower state came from starting with parallel spins."]}, "run_times": {"relaxation_and_ground_state": ["The learned potential PET-MAD, first guess at the structure, which DFT may not use (6 atoms): 7 s on 4 vCPUs (AMD EPYC).", "r²SCAN single point, 5 runs (6 atoms): from 12 s (336 k-points, light settings) to 26 s (900 k-points) on 4 vCPUs (Intel Xeon), summing to 89 s.", "r²SCAN relaxation (6 atoms, 360 k-points, 6 steps): 27 s on 4 vCPUs (Intel Xeon).", "r²SCAN relaxation (6 atoms, 900 k-points, 5 steps): 12 s on 16 vCPUs (Intel Xeon).", "r²SCAN single point with band energies (6 atoms, 504 k-points, bands at 325 k-points): 15 s on 16 vCPUs (Intel Xeon).", "Together these used 15 vCPU-minutes."]}}